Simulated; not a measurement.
{"title": "Selective deposition: Ru(tmm)(CO)₃ [tricarbonyl(trimethylenemethane)ruthenium] on a layer of the inhibitor SiMe₂(NMe₂)₂ [bis(dimethylamino)dimethylsilane] on amorphous Ta₂O₅ with 4.7 OH per nm²", "layer": {"each_molecule_binds_by": "SiMe₂(NMe₂)₂ + H* → SiC₄H₁₂N* + C₂H₇N", "molecules_in_the_full_cell": 4, "molecules_per_nm2": 3.1, "note": "The layer is taken as given here, whether or not it would form and last at a process's temperature."}, "notation": "A star marks what is bound to the surface, and an inhibitor's group is written as its formula in square brackets.", "series": [{"series": "Selective deposition: Ru(tmm)(CO)₃ [tricarbonyl(trimethylenemethane)ruthenium] on a layer of SiMe₂(NMe₂)₂ [bis(dimethylamino)dimethylsilane] on each surface", "what_changes": "the surface"}, {"series": "Selective deposition: each precursor on a layer of SiMe₂(NMe₂)₂ [bis(dimethylamino)dimethylsilane] on amorphous Ta₂O₅ with 4.7 OH per nm²", "what_changes": "the precursor"}, {"series": "Selective deposition: Ru(tmm)(CO)₃ [tricarbonyl(trimethylenemethane)ruthenium] on a layer of each inhibitor on amorphous Ta₂O₅ with 4.7 OH per nm²", "what_changes": "the inhibitor"}], "method": {"slab": "The slab was cut from a glass that the learned potential PET-MAD-S 1.6 quenched from the melt, and that r²SCAN+rVV10 relaxed to zero stress. Its lower part is held, and carries three split water molecules. That potential placed the water, and annealed the slab, and r²SCAN+rVV10 then chose among several forms. Learned potentials proposed the layer's packing. For this record DFT relaxed all but the 49 held atoms of the slab's 170 (Ta₂₄Si₄C₁₆H₅₆N₄O₆₆), in a periodic cell of 11.13 by 11.42 Å at 92° (1.27 nm²) that is 32.5 Å high. Those atoms and that height are the full layer's.", "dft": "Plane-wave PAW DFT, with a cutoff of 540 eV (around which the plane waves fade out), the Γ point alone, Gaussian smearing of 0.01 eV and a dipole correction. Each gas is one molecule in a box, at the same cutoff. Structures were converged on r²SCAN+rVV10's own forces, to 0.05 eV/Å, or at worst 0.1, unless a doubt says otherwise, by our optimiser, in which a learned potential only chooses the next point. Each energy is then a single point with a search for lower electronic states, magnetic ones included. The values in HSE06-D3(BJ), optB88-vdW, rev-vdW-DF2 and ωB97M-V are such single points on r²SCAN+rVV10's structures, and not those methods' own minima or saddles.", "search": "The structures were proposed by the potential PET-MAD (PET-MAD-S 1.6, learned from r²SCAN without spin), with D3(BJ) added. For binding, the whole precursor was dropped on the layer from up to 32 starts, and the lowest were briefly annealed with the layer. A reaction's own start counts as bound too, unless the potential's way in to it has a hump that would hinder it. A lower start behind such a hump is noted, or listed as a reaction if it binds by over 1.8 eV. Each search's energies count from the lowest, in DFT, of a few forms of the layer alone, among them any lower one that it had itself made. These reactions were searched, unless a note says otherwise: the sort that is fastest on the clean face and up to two others, at the roomiest places that the layer leaves, and the likeliest of a few sorts of attack on the inhibitor. For each, the precursor was lowered into the layer from up to 32 starts, held with its bonds half made, and annealed. The lowest structures were climbed to saddles, or scanned along those bonds. Where the top was low, the precursor was also drawn back out by stages, to look for a higher point on its way in. DFT then converged the best path's top and its products, but didn't follow the path between them. A saddle has a negative curvature in DFT along the reacting bonds, and may have soft unstable motions besides. Where none was reached, the top is a structure that springs held, without the springs' energy, which can lie above or below the true saddle. Where the way in has a top too, the values are for the one whose free energy at 500 K is estimated to be higher, and each rate takes whichever is higher by its own method and temperature. One search or more was repeated with springs that keep the face's reacting atoms or the attacked inhibitor in place, as its first path had strayed. That can also bar a real path, such as one that pulls an atom out of the face. A second learned potential also annealed some of the best structures, and its structure is used where DFT found that clearly lower. A lower pose or path, or another reaction altogether, may exist.", "warnings": "The optimiser's points go through the program's interface for dynamics, which can warn of a trajectory's energy whenever the search jumps to an unrelated structure. A real change of electronic state at a given structure shows against its single point, and is then listed as a doubt.", "states": "All of these are r²SCAN+rVV10's, unless a key names another method. An atom's number is its place in the cell, and a bonded neighbour is any atom within about 1.3 times the sum of the covalent radii, which at a saddle can be a mere contact. Energies count from the surface before the step, with any arriving gas far away. A slab's gap and edges are those of the whole thin slab at its k-points, surface states and underside included, so they aren't the material's own. The dipole is the whole cell's, and is positive where its positive end is on top. The room above a site is the mean distance to the inhibitors' nearest heavy atom from points 1.5, 3 and 4.5 Å above it, each counted up to 6 Å. Positions are those of the precursor and the atoms that hold it, with the vacuum along +z.", "rates": "Rates are by transition-state theory, from each named method's energies on r²SCAN+rVV10's structures, with a value for each temperature. The spread is the range of the methods' logarithms. rev-vdW-DF2 and optB88-vdW are close kin, so their agreement shows little. Gases are ideal, with their translation, rigid rotation, symmetry number and spin. Estimated vibrations come from a rule of ours, which turns a gas's rigid motions into soft vibrations and is fitted to calculated ones, so their prefactors are only typical ones. On 919 calculated states, most of them outside that fit, it misses the free energy's thermal part by 12% on average (about 13-fold in a rate at 280 °C), and by far more with bulky ligands, so it's shifted to match a like calculated state where there is one. For a bulky precursor that is bonded or reacting on an insulator's layer, that shift instead comes from fits of ours to how tightly its structure is held, made on about 4,000 calculated states. With each face left out in turn, they miss those states' thermal part by 5% on average (about threefold in a rate at 250 °C). They're less sure in the most crowded states, and at a top that is no saddle. Every site is taken to cover 0.2 nm², to match the calculated one, to ignore its neighbours and to trap each molecule that strikes it while it's empty. Desorption follows from that by detailed balance. “At once” marks a constant over kT/h, about 10¹³ s⁻¹, where this theory fails and no spread is given. A reaction's rate is how fast an unreacted site is converted for good, if that were its only reaction. A product can fall back until its by-product leaves, or until a further step uses it up, which is assumed to take a second. Only the time that a site spends unreacted is counted, so a rate can exceed that step's. The rate includes the wait for a molecule, so it can't exceed the collisions, and methods that all reach that limit may still differ on the barrier. Tunnelling, other conformers and a weakly bound molecule's free gliding are left out, so the spread isn't the whole error. These are single steps on an ideal face, and not rates of growth."}, "known_errors": ["This method's transition states missed our check against measurements: r²SCAN+rVV10 put 18 of 19, mostly of small molecules on silicon and metals, lower against the gas than experiments do, and was off by 0.38 eV on average (76% of their mean size, or 3.7 decades in a rate at 250 °C), and rev-vdW-DF2 by 0.30 eV (59%). A second check judged r²SCAN+rVV10's mean errors by pass marks that we fixed beforehand. Its measurements are mostly of small molecules, and its desorptions mostly of weakly bound ones, near 200 K. The 55 free-energy barriers to desorption from metals were 22% off, mostly too high, which passes, but is no better than guessing one value for all (rev-vdW-DF2 was 30% off, mostly too low, and misses). Without Au and Ag r²SCAN+rVV10's error is 32%, which would miss. The 31 on bare oxides and graphite were 18% off, which passes (rev-vdW-DF2 was 29% off, and misses). The 20 prefactors of desorption were 1.5 decades off, mostly too high, which only just passes, but is no better than guessing one value for all. The 16 free-energy barriers to a first reaction on metals were 26% off, mostly too low, which misses (rev-vdW-DF2 was 26% off, mostly too low, and misses). The 14 free-energy barriers to a layer's decomposition on metals were 51% off, mostly too high, which misses, and is no better than guessing one value for all (rev-vdW-DF2 was 50% off, and misses). The worst was four times too high, in a perfect layer that left its fragments no free site, and 3 more layers gave no value. The 10 chances that a precursor reacts at a collision were 4.2 decades off, too high in 8, which misses, and is no better than guessing one value for all (rev-vdW-DF2 was 4.0 decades off, too high in 8, and misses). About half of those references are our estimates from the dose that saturates a face, whereas the calculation is for its best site. The 12 chances that H₂ or CH₄ reacts at a collision with a metal were 1.6 decades off, too high in 12, which passes (rev-vdW-DF2 was 1.0 decades off, too high in 10, and passes). The 43 full layers' densities were 27% off, which misses. On metals the outcome was right for 42 of 43 molecules that react on heating, and 18 of 27 that leave whole, which misses. Another 5 of its slowest cases hadn't ended. No rate was checked for a precursor of Mo, Ru or Hf, on a native oxide, or for any precursor on a layer.", "The layer is one packing in a small periodic cell, on an ideal slab, and a missing molecule repeats in every cell. A real layer has a range of gaps, and boundaries and dirt, and can spread aside to make room. A co-reactant can also change it, as by hydrolysing a silane's remaining ligands. So these numbers don't say whether a real film grows. No barrier in a layer has been checked against a measurement.", "Forty cases on layers were searched again, from another seed and with twice the effort. In r²SCAN+rVV10, 76 bound states moved by 0.06 eV on average (5% of the binding), and three were lower by 0.2 to 0.9 eV. 126 reactions' tops moved by 0.15 eV (13% of their mean distance from the gas's level): 12 were lower by 0.2 to 1.3 eV, and 14 higher by 0.2 to 1.0. So the fastest rate at 250 °C moved over a hundredfold on 17 of 75 faces. Both searches share their potentials and their rules for sites, and can miss the same path.", "Outside the rates, energies are electronic ones, extrapolated to no smearing, with no zero-point, thermal or entropy terms and no spin–orbit coupling. They hold for this slab and coverage, and the slab's size wasn't varied for this case.", "These are calculated steps on ideal slabs, and no forecast of whether or where a film grows, even where the methods agree. A rule that we built on such steps called 22 of 50 published cases of selective deposition rightly (44%), where always saying “no selectivity” gets 25.", "The Ta₂O₅ slab isn't in its lowest form. The values here count from the slab as it was prepared, unless they say otherwise."], "doubts": ["This is one patch of 1.3 nm² of one glass, whose sites differ from each other and from other patches'."], "on_the_full_layer": {"the_layer_alone": {"room_above_the_roomiest_site_Å": 2.5, "gap_eV": {"r²SCAN+rVV10": 2.24, "HSE06-D3(BJ)": 3.23}, "band_edges_from_the_vacuum_eV": {"r²SCAN+rVV10": {"highest_filled": -4.62, "lowest_empty": -2.38}, "HSE06-D3(BJ)": {"highest_filled": -5.25, "lowest_empty": -2.03}}, "dipole_e_Å": 0.69}, "binding": {"value": {"quantity": "adsorption energy of the whole precursor, which is negative where it binds", "eV": {"r²SCAN+rVV10": -0.44, "HSE06-D3(BJ)": -0.44, "optB88-vdW": -0.58, "rev-vdW-DF2": -0.37}, "agreement": "The slab's 4 methods with dispersion agree on the sign, and span 0.21 eV, or 48% of r²SCAN+rVV10's value."}, "held_by": "no bond or hydrogen bond, going by distances", "shortest_distances_Å": {"its H to an inhibitor's H": 2.2}, "height_of_its_Ru_above_the_undisturbed_layer's_highest_heavy_atom_Å": 2.0, "bader_charge_of_the_bound_molecule_e": -0.01}, "reactions": [{"sort": "addition of the face's O–H to its tmm ligand and its Ru", "equation": "O–H* + Ru(tmm)(CO)₃ → O–Ru(CO)₃(tmm·H)*"}, {"sort": "loss of its CO to the gas", "equation": "Ru(tmm)(CO)₃ → Ru(tmm)(CO)₂* + CO"}, {"sort": "an attack at a lone pair of the inhibitor's N", "equation": "[C₄H₁₂NSi]* + Ru(tmm)(CO)₃ → [C₄H₁₂NSi]Ru(tmm)(CO)₂* + CO", "outcome": "DFT converged a saddle. On the way in between the inhibitors, the potential found no hump that lay above both its own top of the reaction and a level 1.1 eV under the gas.", "doubts": ["Some of these results are doubtful; see the notes after them."], "values": [{"quantity": "energy of the saddle, from the layer and the gas apart", "eV": {"r²SCAN+rVV10": 1.39, "HSE06-D3(BJ)": 1.49, "optB88-vdW": 1.15, "rev-vdW-DF2": 1.48}, "agreement": "The slab's 4 methods with dispersion agree on the sign, and span 0.34 eV, or 24% of r²SCAN+rVV10's value."}, {"quantity": "barrier, from the bound precursor to the saddle", "eV": {"r²SCAN+rVV10": 1.83, "HSE06-D3(BJ)": 1.93, "optB88-vdW": 1.73, "rev-vdW-DF2": 1.85}, "agreement": "The slab's 4 methods with dispersion span 0.20 eV, or 11% of r²SCAN+rVV10's value."}, {"quantity": "reaction energy with all the products on the surface, from the layer and the gas apart", "eV": {"r²SCAN+rVV10": 0.89, "HSE06-D3(BJ)": 0.94, "optB88-vdW": 0.69, "rev-vdW-DF2": 1.01}, "agreement": "The slab's 4 methods with dispersion agree on the sign, and span 0.32 eV, or 36% of r²SCAN+rVV10's value."}, {"quantity": "reaction energy with its last product in the gas, from the layer and the gas apart", "eV": {"r²SCAN+rVV10": 1.11, "HSE06-D3(BJ)": 1.14, "optB88-vdW": 0.95, "rev-vdW-DF2": 1.19}, "agreement": "The slab's 4 methods with dispersion agree on the sign, and span 0.24 eV, or 22% of r²SCAN+rVV10's value."}], "states": [{"state": "the reaction's top", "energy_eV": 1.39, "lengths_Å": {"Ru171–N163": 2.93, "Ru171–C182": 2.77}, "height_of_its_Ru_above_the_undisturbed_layer's_highest_heavy_atom_Å": 0.8, "bonded_neighbours_Å": {"N163": "C162 1.47, C164 1.48, Si153 1.77", "Ru171": "C184 1.88, C186 1.88, C173 2.08, C175 2.14, C174 2.27, C172 2.29", "C182": "O183 1.14"}, "bader_charges_e": {"N163": -1.45, "Ru171": 0.86, "C182": 1.12}, "gap_eV": {"r²SCAN+rVV10": 2.15, "HSE06-D3(BJ)": 3.19}, "dipole_e_Å": 0.65}, {"state": "the products on the surface", "energy_eV": 0.89, "lengths_Å": {"Ru171–N163": 2.32, "Ru171–C182": 4.14}, "height_of_its_Ru_above_the_undisturbed_layer's_highest_heavy_atom_Å": 0.6, "bonded_neighbours_Å": {"N163": "C162 1.49, C164 1.49, Si153 1.80, Ru171 2.32", "Ru171": "C184 1.87, C186 1.88, C173 2.08, C175 2.18, C174 2.27, C172 2.27, N163 2.32", "C182": "O183 1.13"}, "bader_charges_e": {"N163": -1.41, "Ru171": 0.89, "C182": 1.2}, "gap_eV": {"r²SCAN+rVV10": 2.18, "HSE06-D3(BJ)": 3.18}, "dipole_e_Å": 0.4}, {"state": "the surface without what leaves", "energy_eV": 1.11, "lengths_Å": {"Ru171–N163": 2.33}, "height_of_its_Ru_above_the_undisturbed_layer's_highest_heavy_atom_Å": 0.5, "bonded_neighbours_Å": {"N163": "C162 1.48, C164 1.49, Si153 1.80, Ru171 2.33", "Ru171": "C184 1.87, C186 1.88, C173 2.07, C175 2.17, C172 2.27, C174 2.27, N163 2.33"}, "bader_charges_e": {"N163": -1.41, "Ru171": 0.88}, "gap_eV": {"r²SCAN+rVV10": 2.2, "HSE06-D3(BJ)": 3.19}, "dipole_e_Å": 0.39}], "positions_Å": {"the reaction's top": "Si153 9.54 4.93 18.53; C162 9.25 2.84 20.18; N163 9.24 4.31 20.16; C164 7.95 4.81 20.67; Ru171 10.96 5.09 22.40; C172 11.43 3.30 23.74; C173 10.52 4.26 24.25; C174 9.24 4.32 23.65; C175 11.12 5.56 24.48; H176 12.45 3.29 24.10; H177 11.04 2.35 23.38; H178 8.55 5.10 23.96; H179 8.79 3.40 23.29; H180 10.48 6.38 24.79; H181 12.14 5.60 24.85; C182 12.26 3.05 21.05; O183 13.27 2.58 21.27; C184 12.72 5.69 22.12; O185 13.79 6.13 22.18; C186 10.19 6.74 21.93; O187 9.74 7.79 21.81"}, "notes_on_the_results": {"doubts": ["Its saddle wasn't followed down to the reactants and the products."]}}], "rates": {"celsius": [150, 250, 350], "gas_pressure_Pa": 10, "log10_collisions_with_a_site_per_second": [4.2, 4.2, 4.1], "the_whole_molecule": {"vibrations": "estimated", "entropy_of_adsorption_J_per_mol_K_at_250_C_and_1_bar": -184, "desorption": {"log10_rate_constant_per_second": {"r²SCAN+rVV10": ["at once", "at once", "at once"], "rev-vdW-DF2": ["at once", "at once", "at once"], "optB88-vdW": [12.0, "at once", "at once"], "HSE06-D3(BJ)": ["at once", "at once", "at once"]}}, "log10_share_of_sites_taken_if_it_did_not_react": {"r²SCAN+rVV10": [-9.4, -10.2, -10.7], "rev-vdW-DF2": [-10.3, -10.9, -11.3], "optB88-vdW": [-7.8, -8.9, -9.6], "HSE06-D3(BJ)": [-9.4, -10.2, -10.7], "spread": [2.5, 2.0, 1.7]}}, "reactions": [{"equation": "O–H* + Ru(tmm)(CO)₃ → O–Ru(CO)₃(tmm·H)*"}, {"equation": "Ru(tmm)(CO)₃ → Ru(tmm)(CO)₂* + CO"}, {"equation": "[C₄H₁₂NSi]* + Ru(tmm)(CO)₃ → [C₄H₁₂NSi]Ru(tmm)(CO)₂* + CO, where the inhibitor's group is in square brackets", "vibrations": "estimated", "over_its_transition_state_from_the_bound_molecule": {"log10_prefactor_per_second_at_250_C": 12.9, "arrhenius_activation_energy_eV_at_250_C": {"r²SCAN+rVV10": 1.81, "rev-vdW-DF2": 1.82, "optB88-vdW": 1.7, "HSE06-D3(BJ)": 1.91}, "log10_rate_constant_per_second": {"r²SCAN+rVV10": [-8.6, -4.5, -1.7], "rev-vdW-DF2": [-8.7, -4.6, -1.8], "optB88-vdW": [-7.3, -3.5, -0.8], "HSE06-D3(BJ)": [-9.8, -5.4, -2.5], "spread": [2.5, 1.9, 1.7]}}, "log10_reverse_rate_constant_per_second": {"r²SCAN+rVV10": [6.7, 7.8, 8.6], "rev-vdW-DF2": [7.1, 8.2, 8.9], "optB88-vdW": [7.2, 8.2, 8.9], "HSE06-D3(BJ)": [6.2, 7.4, 8.2], "spread": [1.0, 0.8, 0.7]}, "desorption_of_its_by_product": "at once", "log10_chance_that_a_colliding_molecule_reacts_before_it_leaves": {"r²SCAN+rVV10": [-22.2, -18.8, -16.5], "rev-vdW-DF2": [-23.2, -19.7, -17.3], "optB88-vdW": [-19.3, -16.5, -14.6], "HSE06-D3(BJ)": [-23.4, -19.8, -17.4], "spread": [4.1, 3.3, 2.8]}, "log10_rate_per_site_per_second_if_it_were_the_only_reaction": {"r²SCAN+rVV10": [-17.9, -14.7, -12.4], "rev-vdW-DF2": [-19.0, -15.5, -13.1], "optB88-vdW": [-15.1, -12.3, -10.5], "HSE06-D3(BJ)": [-19.2, -15.7, -13.2], "spread": [4.1, 3.4, 2.7]}}]}}, "on_the_layer_with_one_molecule_missing": {"the_layer_alone": {"room_above_the_roomiest_site_Å": 3.6, "gap_eV": {"r²SCAN+rVV10": 2.24, "HSE06-D3(BJ)": 3.23}, "band_edges_from_the_vacuum_eV": {"r²SCAN+rVV10": {"highest_filled": -4.86, "lowest_empty": -2.61}, "HSE06-D3(BJ)": {"highest_filled": -5.49, "lowest_empty": -2.27}}, "dipole_e_Å": 0.54}, "binding": {"value": {"quantity": "adsorption energy of the whole precursor, which is negative where it binds", "eV": {"r²SCAN+rVV10": -0.53, "HSE06-D3(BJ)": -0.56, "optB88-vdW": -0.7, "rev-vdW-DF2": -0.41, "ωB97M-V": -0.56}, "agreement": "The slab's 5 methods with dispersion agree on the sign, and span 0.29 eV, or 55% of r²SCAN+rVV10's value."}, "held_by": "no bond or hydrogen bond, going by distances", "shortest_distances_Å": {"its C to an inhibitor's H": 2.59}, "height_of_its_Ru_above_the_undisturbed_layer's_highest_heavy_atom_Å": -0.5, "bader_charge_of_the_bound_molecule_e": -0.02}, "reactions": [{"sort": "addition of the face's O–H to its tmm ligand and its Ru", "equation": "O–H* + Ru(tmm)(CO)₃ → O–Ru(CO)₃(tmm·H)*"}, {"sort": "loss of its CO to the gas", "equation": "Ru(tmm)(CO)₃ → Ru(tmm)(CO)₂* + CO", "outcome": "DFT converged a saddle, which in the learned potential leads from the whole precursor to the products. On the way in between the inhibitors, the potential found no hump that lay above both its own top of the reaction and a level 1.1 eV under the gas.", "doubts": ["Some of these results are doubtful; see the notes after them."], "values": [{"quantity": "energy of the saddle, from the layer and the gas apart", "eV": {"r²SCAN+rVV10": 1.31, "HSE06-D3(BJ)": 1.33, "optB88-vdW": 1.02, "rev-vdW-DF2": 1.46, "ωB97M-V": 1.04}, "agreement": "The slab's 5 methods with dispersion agree on the sign, and span 0.44 eV, or 34% of r²SCAN+rVV10's value."}, {"quantity": "barrier, from the bound precursor to the saddle", "eV": {"r²SCAN+rVV10": 1.84, "HSE06-D3(BJ)": 1.89, "optB88-vdW": 1.71, "rev-vdW-DF2": 1.87, "ωB97M-V": 1.6}, "agreement": "The slab's 5 methods with dispersion span 0.29 eV, or 16% of r²SCAN+rVV10's value."}, {"quantity": "that top less the same reaction's on the clean face, each from its own reactants apart, in its own cell and at its own best site, which needn't be the same one", "eV": {"r²SCAN+rVV10": 0.62, "HSE06-D3(BJ)": 0.68, "optB88-vdW": 0.47, "rev-vdW-DF2": 0.57, "ωB97M-V": 0.4}, "agreement": "The slab's 5 methods with dispersion agree on the sign, and span 0.28 eV, or 45% of r²SCAN+rVV10's value."}, {"quantity": "reaction energy with all the products on the surface, from the layer and the gas apart", "eV": {"r²SCAN+rVV10": 0.95, "HSE06-D3(BJ)": 1.02, "optB88-vdW": 0.69, "rev-vdW-DF2": 1.16, "ωB97M-V": 0.63}, "agreement": "The slab's 5 methods with dispersion agree on the sign, and span 0.53 eV, or 56% of r²SCAN+rVV10's value."}, {"quantity": "reaction energy with its last product in the gas, from the layer and the gas apart", "eV": {"r²SCAN+rVV10": 1.16, "HSE06-D3(BJ)": 1.14, "optB88-vdW": 0.92, "rev-vdW-DF2": 1.26, "ωB97M-V": 0.83}, "agreement": "The slab's 5 methods with dispersion agree on the sign, and span 0.43 eV, or 37% of r²SCAN+rVV10's value."}], "states": [{"state": "the reaction's top", "energy_eV": 1.31, "lengths_Å": {"Ru154–O82": 2.91, "Ru154–C165": 2.89}, "height_of_its_Ru_above_the_undisturbed_layer's_highest_heavy_atom_Å": -1.2, "other_changes_among_the_surface's_own_bonds": "O95–H96 parted", "bonded_neighbours_Å": {"O82": "H97 0.97, Ta72 1.95", "Ru154": "C169 1.88, C167 1.88, C156 2.07, C158 2.13, C155 2.27, C157 2.27", "C165": "O166 1.13"}, "bader_charges_e": {"O82": -1.2, "Ru154": 0.85, "C165": 1.16}, "gap_eV": {"r²SCAN+rVV10": 2.01, "HSE06-D3(BJ)": 3.09}, "dipole_e_Å": 0.75}, {"state": "the products on the surface", "energy_eV": 0.95, "lengths_Å": {"Ru154–O82": 2.33, "Ru154–C165": 3.64}, "height_of_its_Ru_above_the_undisturbed_layer's_highest_heavy_atom_Å": -1.7, "other_changes_among_the_surface's_own_bonds": "O95–H96 parted", "bonded_neighbours_Å": {"O82": "H97 0.98, Ta72 1.95, Ru154 2.33", "Ru154": "C169 1.87, C167 1.88, C156 2.07, C158 2.15, C157 2.25, C155 2.26, O82 2.33", "C165": "O166 1.13"}, "bader_charges_e": {"O82": -1.24, "Ru154": 0.9, "C165": 1.19}, "gap_eV": {"r²SCAN+rVV10": 2.46, "HSE06-D3(BJ)": 3.46}, "dipole_e_Å": 0.56}, {"state": "the surface without what leaves", "energy_eV": 1.16, "lengths_Å": {"Ru154–O82": 2.37}, "height_of_its_Ru_above_the_undisturbed_layer's_highest_heavy_atom_Å": -1.6, "other_changes_among_the_surface's_own_bonds": "O95–H96 parted", "bonded_neighbours_Å": {"O82": "H97 0.97, Ta72 1.97, Ru154 2.37", "Ru154": "C169 1.87, C167 1.88, C156 2.07, C158 2.14, C157 2.26, C155 2.26, O82 2.37"}, "bader_charges_e": {"O82": -1.22, "Ru154": 0.89}, "gap_eV": {"r²SCAN+rVV10": 2.37, "HSE06-D3(BJ)": 3.37}, "dipole_e_Å": 0.52}], "notes_on_the_results": {"doubts": ["Bonds that the equation doesn't show have changed in the reaction's top (H96–N110 formed), and its energy includes that.", "Bonds that the equation doesn't show have changed in the products on the surface (H96–N110 formed), and its energy includes that.", "Bonds that the equation doesn't show have changed in the surface without what leaves (H96–N110 formed), and its energy includes that."]}}, {"sort": "an attack at a lone pair of the inhibitor's N", "equation": "[C₄H₁₂NSi]* + Ru(tmm)(CO)₃ → [C₄H₁₂NSi]Ru(tmm)(CO)₂* + CO"}], "rates": {"celsius": [150, 250, 350], "gas_pressure_Pa": 10, "log10_collisions_with_a_site_per_second": [4.2, 4.2, 4.1], "the_whole_molecule": {"vibrations": "estimated", "entropy_of_adsorption_J_per_mol_K_at_250_C_and_1_bar": -184, "desorption": {"log10_rate_constant_per_second": {"r²SCAN+rVV10": [12.6, "at once", "at once"], "rev-vdW-DF2": ["at once", "at once", "at once"], "optB88-vdW": [10.6, 11.9, 12.8], "HSE06-D3(BJ)": [12.3, "at once", "at once"], "ωB97M-V": [12.2, "at once", "at once"]}}, "log10_share_of_sites_taken_if_it_did_not_react": {"r²SCAN+rVV10": [-8.3, -9.4, -10.0], "rev-vdW-DF2": [-9.8, -10.5, -11.0], "optB88-vdW": [-6.4, -7.8, -8.7], "HSE06-D3(BJ)": [-8.0, -9.1, -9.8], "ωB97M-V": [-8.0, -9.1, -9.8], "spread": [3.4, 2.7, 2.3]}}, "reactions": [{"equation": "O–H* + Ru(tmm)(CO)₃ → O–Ru(CO)₃(tmm·H)*"}, {"equation": "Ru(tmm)(CO)₃ → Ru(tmm)(CO)₂* + CO", "vibrations": "estimated", "over_its_transition_state_from_the_bound_molecule": {"log10_prefactor_per_second_at_250_C": 12.6, "arrhenius_activation_energy_eV_at_250_C": {"r²SCAN+rVV10": 1.84, "rev-vdW-DF2": 1.86, "optB88-vdW": 1.71, "HSE06-D3(BJ)": 1.88, "ωB97M-V": 1.6}, "log10_rate_constant_per_second": {"r²SCAN+rVV10": [-9.2, -5.1, -2.2], "rev-vdW-DF2": [-9.5, -5.3, -2.4], "optB88-vdW": [-7.7, -3.8, -1.2], "HSE06-D3(BJ)": [-9.7, -5.5, -2.6], "ωB97M-V": [-6.4, -2.7, -0.3], "spread": [3.3, 2.8, 2.3]}}, "log10_reverse_rate_constant_per_second": {"r²SCAN+rVV10": [9.2, 9.9, 10.4], "rev-vdW-DF2": [9.8, 10.4, 10.9], "optB88-vdW": [9.5, 10.2, 10.7], "HSE06-D3(BJ)": [9.7, 10.4, 10.8], "ωB97M-V": [8.5, 9.3, 10.0], "spread": [1.3, 1.1, 0.9]}, "desorption_of_its_by_product": "at once", "log10_chance_that_a_colliding_molecule_reacts_before_it_leaves": {"r²SCAN+rVV10": [-21.8, -18.6, -16.4], "rev-vdW-DF2": [-23.5, -20.0, -17.6], "optB88-vdW": [-18.3, -15.7, -14.0], "HSE06-D3(BJ)": [-22.0, -18.8, -16.5], "ωB97M-V": [-18.6, -16.0, -14.2], "spread": [5.2, 4.3, 3.6]}, "log10_rate_per_site_per_second_if_it_were_the_only_reaction": {"r²SCAN+rVV10": [-17.6, -14.4, -12.2], "rev-vdW-DF2": [-19.3, -15.8, -13.4], "optB88-vdW": [-14.1, -11.6, -9.9], "HSE06-D3(BJ)": [-17.8, -14.6, -12.4], "ωB97M-V": [-14.4, -11.8, -10.1], "spread": [5.2, 4.2, 3.5]}}, {"equation": "[C₄H₁₂NSi]* + Ru(tmm)(CO)₃ → [C₄H₁₂NSi]Ru(tmm)(CO)₂* + CO, where the inhibitor's group is in square brackets", "vibrations": "estimated", "over_its_transition_state_from_the_bound_molecule": {"log10_prefactor_per_second_at_250_C": 13.1, "log10_rate_constant_per_second": {"r²SCAN+rVV10": [-9.8, -5.4, -2.4], "rev-vdW-DF2": [-9.1, -4.9, -2.0], "optB88-vdW": [-9.7, -5.4, -2.4], "HSE06-D3(BJ)": [-11.3, -6.6, -3.5], "ωB97M-V": [-9.1, -4.9, -2.0], "spread": [2.2, 1.7, 1.5]}}, "log10_rate_per_site_per_second_if_it_were_the_only_reaction": {"r²SCAN+rVV10": [-18.1, -14.8, -12.5], "rev-vdW-DF2": [-18.9, -15.4, -13.0], "optB88-vdW": [-16.1, -13.1, -11.1], "HSE06-D3(BJ)": [-19.3, -15.8, -13.3], "ωB97M-V": [-17.1, -14.0, -11.8], "spread": [3.2, 2.7, 2.2]}}]}}, "run_times": ["annealing of the layer with the learned potential PET-MAD and D3(BJ), 2 runs (153 to 170 atoms): 742 to 758 s each on 16 vCPUs (AMD EPYC).", "search for the precursor's poses on the layer with the learned potential PET-MAD and D3(BJ), 2 runs (170 to 187 atoms): 530 to 692 s each on 16 vCPUs (AMD EPYC, Intel Xeon).", "search for the precursor's reaction in the layer with the learned potential PET-MAD and D3(BJ), 8 runs (170 to 187 atoms): 2,215 to 4,063 s each on 16 vCPUs (AMD EPYC, Intel Xeon).", "r²SCAN+rVV10 relaxation of a molecule in the DFT code, with the learned potential PET-MAD choosing the steps, 2 runs (2 to 17 atoms): 14 to 42 s each on 8 vCPUs (AMD EPYC).", "r²SCAN+rVV10 single point of a molecule in the DFT code, with a search for lower electronic states, 2 runs (2 to 17 atoms): 18 to 45 s each on 8 vCPUs (AMD EPYC).", "r²SCAN+rVV10 relaxation, with the learned potential PET-MAD choosing the steps, 19 runs (153 to 187 atoms): 41 to 609 s each on 16 vCPUs (AMD EPYC, Intel Xeon).", "anneals by molecular dynamics, and relaxations with a learned potential, and not DFT, 7 runs (170 to 187 atoms): 85 to 179 s each on one shared H100.", "r²SCAN+rVV10 single point, with a search for lower electronic states, 17 runs (153 to 187 atoms): 146 to 1,944 s each on 16 vCPUs (AMD EPYC, Intel Xeon).", "r²SCAN+rVV10 held relaxation, with the learned potential PET-MAD choosing the steps, 2 runs (187 atoms): 641 to 1,523 s each on 16 vCPUs (Intel Xeon).", "r²SCAN+rVV10 search for a saddle in the DFT code, with the learned potential PET-MAD choosing the steps, 6 runs (170 to 187 atoms): 209 to 986 s each on 16 vCPUs (AMD EPYC, Intel Xeon).", "rev-vdW-DF2 single point, with a search for lower electronic states, 2 runs (153 to 170 atoms): 61 to 509 s each on 16 vCPUs (AMD EPYC, Intel Xeon).", "optB88-vdW single point, with a search for lower electronic states, 2 runs (153 to 170 atoms): 77 to 85 s each on 16 vCPUs (AMD EPYC).", "HSE06-D3(BJ) single point, with a search for lower electronic states (170 atoms): 20 s on one H200.", "rev-vdW-DF2 single point of a molecule in the DFT code, with a search for lower electronic states, 2 runs (2 to 17 atoms): 12 to 36 s each on 8 vCPUs (AMD EPYC).", "optB88-vdW single point of a molecule in the DFT code, with a search for lower electronic states, 2 runs (2 to 17 atoms): 10 to 38 s each on 8 vCPUs (AMD EPYC).", "HSE06-D3(BJ) single point of a molecule in the DFT code, with a search for lower electronic states (17 atoms): 16 s on one H200.", "HSE06-D3(BJ) single point of a molecule in the DFT code, with a search for lower electronic states (2 atoms): 11 s on 8 vCPUs (AMD EPYC).", "rev-vdW-DF2 single points on 6 structures in the DFT code, with a search for lower electronic states (187 atoms): 531 s on 16 vCPUs (AMD EPYC).", "optB88-vdW single points on 6 structures in the DFT code, with a search for lower electronic states (187 atoms): 1,203 s on 16 vCPUs (Intel Xeon).", "HSE06-D3(BJ) single points on 6 structures in the DFT code, with a search for lower electronic states (187 atoms): 3,365 s on 16 vCPUs (AMD EPYC).", "HSE06-D3(BJ) single point, with a search for lower electronic states (153 atoms): 25 s on one H100.", "ωB97M-V single point, with a search for lower electronic states (153 atoms): 2,241 s on 16 vCPUs (AMD EPYC).", "ωB97M-V single point of a molecule in the DFT code, with a search for lower electronic states (17 atoms): 24 s on one H200.", "ωB97M-V single point of a molecule in the DFT code, with a search for lower electronic states (2 atoms): 28 s on 8 vCPUs (AMD EPYC).", "rev-vdW-DF2 single points on 9 structures in the DFT code, with a search for lower electronic states (170 atoms): 1,148 s on 16 vCPUs (Intel Xeon).", "optB88-vdW single points on 9 structures in the DFT code, with a search for lower electronic states (170 atoms): 1,952 s on 16 vCPUs (Intel Xeon).", "HSE06-D3(BJ) single points on 9 structures in the DFT code, with a search for lower electronic states (170 atoms): 8,402 s on 16 vCPUs (Intel Xeon).", "a run of the DFT code that needed more memory (170 atoms): 920 s on 16 vCPUs (AMD EPYC).", "ωB97M-V single points on 9 structures in the DFT code, with a search for lower electronic states (170 atoms): 19,694 s on 32 vCPUs (Intel Xeon)."]}